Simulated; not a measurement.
{"material": "CuGa₂", "family": "compounds of solder joints and wire bonds", "design": {"compound": "CuGa2", "pad": "Cu", "solder": "Ga"}, "formula": "CuGa2", "started_from": "a measured structure of the plain compound (Zeitschrift für Metallkunde 63, 52, 1972; Crystallography Open Database 1524302)", "space_group_of_that_start": "P4/mmm", "method": "r²SCAN, at 0 K, with the cell and atoms relaxed and without spin–orbit coupling", "check_against_measurements": {"summary": "For plain compounds the change of volume passed its check against diffraction, where differences between two missed by 1.6 percentage points (root mean square, 106 crystals), or 2.1 for those of Fe and Co (19). Differences in the heat missed calorimetry's by 11 kJ for each mole of atoms on 44 crystals, and by 9 on 8 of Fe and Co. Young's modulus was compared with measurements on 15, one of them calculated in another structure, while Fe₃Al, tried later, gave no value. The energy above rivals is unchecked.", "properties": {"change of volume": {"bar": "met", "least_change_taken_as_resolved": "2.2 percentage points"}, "heat of reaction": {"bar": "missed, with an error in a change of 11 kJ for each mole of atoms, against a bar of 8 and 27 for predicting no change", "least_change_taken_as_resolved": "11.1 kJ/mol of atoms"}, "Young's modulus": {"bar": "missed, with an error in a ratio of a factor of 1.33, against a bar of 1.22 and 1.58 for predicting no change", "least_change_taken_as_resolved": "34%"}}}, "warnings": "The compound is in the lowest of the ordered structures that were tried, which isn't always the one that is known, and it may form only when hot or under pressure. Most measured compounds of Cu, Ni, Fe and Co give out more heat than is calculated, so a positive heat needn't mean that one doesn't form. The rivals are the elements and a list of binary compounds, calculated in the same way, with no solid solutions or ternary compounds. Phonons aren't tested.", "volume_change_on_forming_from_the_solid_elements_percent": -8.57, "heat_of_formation_kJ_per_mole_of_atoms": -7.56, "energy_above_its_rivals_kJ_per_mole_of_atoms": -2.09, "rivals_lowest_mixture_by_shares_of_the_atoms": {"Ga": 0.519, "Cu9Ga4": 0.481}, "largest_move_of_an_atom_on_relaxing_angstrom": 0.07, "largest_strain_of_the_cells_shape_percent": 0.8, "passes_the_test_of_stability": true, "test_of_stability": "On relaxing, no atom moves by over 0.6 Å and the cell's shape strains by at most 12%. The crystal also lies at most 5 kJ for each mole of atoms above its rivals, or, if the compound without additives already lies above its own rivals, at most 5 kJ more than that.", "volume_cubic_angstrom_per_atom": 15.184, "density_g_per_cm3": 7.4, "structure_before_relaxing": {"cell_angstrom": [[2.83, 0.0, 0.0], [0.0, 2.83, 0.0], [0.0, 0.0, 5.839]], "symbols": ["Cu", "Ga", "Ga"], "fractional_positions": [[0.0, 0.0, 0.0], [0.5, 0.5, 0.295], [0.5, 0.5, 0.705]]}, "structure_after_relaxing": {"cell_angstrom": [[2.8166, -0.0, -0.0], [0.0, 2.8166, -0.0], [-0.0, -0.0, 5.7419]], "symbols": ["Cu", "Ga", "Ga"], "fractional_positions": [[0.0, 0.0, 0.0], [0.5, 0.5, 0.28315], [0.5, 0.5, 0.71685]]}, "hill_moduli_GPa": {"young": 113.2, "bulk": 95.4, "shear": 43.4}, "elastic_constants_in_the_relaxed_structures_axes_GPa": [[120.0, 83.5, 64.8, 0.0, 0.0, 0.0], [83.5, 120.0, 64.8, 0.0, 0.0, 0.0], [64.8, 64.8, 204.9, 0.0, -0.0, 0.0], [0.0, 0.0, 0.0, 51.5, -0.0, 0.0], [0.0, 0.0, -0.0, -0.0, 51.5, 0.0], [0.0, 0.0, 0.0, 0.0, 0.0, 59.0]], "elasticity": "Voigt order xx, yy, zz, yz, xz, xy, with engineering shears, from stresses under strains of about 1% with the atoms relaxed. The moduli are Hill's means for random grains.", "run_times": ["r²SCAN relaxation of the cell, 2 runs (3 atoms): 60 to 152 s each on 4 vCPUs (Intel Xeon).", "r²SCAN relaxation in a strained cell, 5 runs (3 atoms): 35 to 98 s each on 4 vCPUs (AMD EPYC).", "r²SCAN relaxation in a strained cell (3 atoms): 98 s on 16 vCPUs (AMD EPYC).", "r²SCAN bands in the DFT code (3 atoms): 9 s on 16 vCPUs (AMD EPYC)."]}